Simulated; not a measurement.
{"formula": "FeNi12In3", "space_group": "P4/mmm", "property": "orbital make-up of the electronic states", "method": {"name": "r²SCAN, with Löwdin's projections of the states", "program": "our DFT code", "known_error": "In our tests on 61 crystals, our DFT code and VASP agreed within 0.05 eV on a centre and 1 point on a share nine times in ten, but another choice of orbitals often changes a share by 10 to 60% of itself, and typically moves a centre by 0.1 eV, or by 0.3 for an early metal's d and 0.7 for a metal's p."}, "notes": ["Our DFT code projects the states on free atoms' orbitals, made orthogonal by Löwdin's method, and our own script averages over energy, so counts and shares are approximate.", "A shell's centre is the mean energy of the middle 80% of its filled states, over all its element's atoms, and its marks are the means around their 10% and 90% points. Its count includes its share of the bonds, so a formally empty shell has one too.", "Energies are from the Fermi level, and states are counted down to −12 eV, or −17 for In 5s and In 5p. A shell may have gaps between its marks, so its centre is a mean and needn't be a level. Weight in a distant band can pull a mark far out, and the centre too.", "Densities of states are of both spins, and are converged to about 5%, except beside narrow peaks and in dips. Those at the Fermi level are averaged over about 0.1 eV, so beside a steep edge they take in its tail.", "The rest of the states lies in shells that aren't named, such as most elements' outer s, or in no orbital, as between the atoms. Most metals' empty p shells aren't projected on, so their neighbours' counts and shares take in part of that weight.", "These states are calculated without spin–orbit coupling, which would split In 5p.", "The remaining notes are on the crystal's structure and ground state.", "r²SCAN puts the magnetic metals Cr, Fe and Co too low in energy beside many of their compounds, so one that has been made can seem unstable, most of all where that element is among its competing phases.", "r²SCAN can give a metal moments that are too large, or that the real one lacks, and can choose the wrong order."], "values": {"filled_shells": {"Ni 3d": {"electrons_per_atom": 8.9, "centre_eV": -1.92, "lower_mark_eV": -3.6, "upper_mark_eV": -0.7}, "Fe 3d": {"electrons_per_atom": 6.6, "centre_eV": -3.61, "lower_mark_eV": -5.2, "upper_mark_eV": -1.2}, "In 5s": {"electrons_per_atom": 1.3, "centre_eV": -6.73, "lower_mark_eV": -9.2, "upper_mark_eV": -2.2}, "In 5p": {"electrons_per_atom": 2.5, "centre_eV": -4.09, "lower_mark_eV": -7.3, "upper_mark_eV": -1.6}}, "states_at_the_fermi_level_per_eV_per_atom": 0.58, "mean_states_per_eV_per_atom_in_ranges_from_the_fermi_level": {"−1.5 to 0 eV": 1.97, "−0.3 to 0 eV": 0.55, "0 to 0.3 eV": 0.69, "0 to 1.5 eV": 0.57}, "shares_at_the_fermi_level_percent": {"Ni 3d": 80, "In 5p": 5, "In 5s": 3, "Fe 3d": 2, "the rest": 9}, "states_at_the_fermi_level_per_eV_per_atom_of_its_element": {"Ni 3d": 0.62, "Fe 3d": 0.22, "In 5s": 0.09, "In 5p": 0.16}}, "structure": {"cell": {"a": 3.661, "c": 14.57}, "sites": [["Ni", "1a", 0, 0, 0], ["Ni", "1b", 0, 0, 0.5], ["Ni", "2g", 0, 0, 0.2439], ["Ni", "4i", 0, 0.5, 0.1124], ["Ni", "4i", 0, 0.5, 0.3714], ["Fe", "1c", 0.5, 0.5, 0], ["In", "1d", 0.5, 0.5, 0.5], ["In", "2h", 0.5, 0.5, 0.2428]], "relaxed_in": "r²SCAN", "starting_structure": "a guess, made by putting other elements into a known structure and scaling its cell"}, "ground_state": {"method": "r²SCAN", "program": "our DFT code", "energy_above_hull_meV_per_atom": 56, "magnetic_order": "ferromagnetic"}, "notes_on_the_results": {"notes": ["Within 1.5 eV of the Fermi level the density of states, per eV and atom and averaged over about 0.1 eV, is highest (3.26) at −1.35 eV. It stays above half of that from −1.88 to −0.63 eV, which reaches beyond those 1.5 eV. Within 1.5 eV of the Fermi level it is lowest (0.31) at +0.60 eV."]}, "run_times": {"this_property": ["Our DFT code, r²SCAN single point with density of states (16 atoms, 300 k-points, 1,620-point k-mesh for the density of states, spin-polarised): 58 s on 16 vCPUs (AMD EPYC)."]}}